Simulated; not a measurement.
{"formula": "TlLuTe2", "space_group": "R-3m", "property": "point defect", "of": {"defect": "F on Te's site"}, "method": {"name": "r²SCAN+rVV10 supercell at one k-point, searched from several starting structures in PBEsol, corrected for its size, and set against HSE06's band edges", "program": "VASP 6.6.1, with our DFT code for the band edges and the permittivity, and pydefect 0.10.1 for the correction"}, "notes": ["Charges from +1 to −1 were calculated, in a supercell of 48 atoms whose images lie 12.1 Å apart. There, at one mean-value k-point, away from Γ, VASP relaxed twelve defect structures with PBEsol, and then, with r²SCAN+rVV10, the best at each charge that the defect held. A relaxation stops, often at its first step in the second functional, once it is predicted to gain under 4 meV more in the first or 8 meV in the second, and that gain is counted. One that runs out of steps may have up to 50 meV left. The size correction (after Kumagai and Oba) uses a static permittivity of 19 to 23 by axis.", "F₂ is taken as no richer than at 1000 K and 1 bar, and all else is at 0 K.", "The remaining notes are on the crystal's structure and ground state.", "Without spin–orbit coupling, a narrow gap in r²SCAN+rVV10 of a compound of Sb, Te, Hg or Tl can be too wide as well as too narrow.", "With spin–orbit coupling a gap in r²SCAN+rVV10 is usually too narrow, so it needn't be nearer the real one than the gap without."], "caution": "Some of these results are doubtful; see the notes after them.", "structure": {"cell": {"a": 4.336, "c": 24.289}, "sites": [["Tl", "3a", 0, 0, 0], ["Lu", "3b", 0, 0, 0.5], ["Te", "6c", 0, 0, 0.2369]], "relaxed_in": "r²SCAN+rVV10", "starting_structure": "a calculated one from the Materials Project"}, "values": {"host_band_gap_eV": 0.96, "stable_charges": [1, 0], "transition_levels": [{"charges": "+1/0", "above_valence_band_eV": 0.53, "below_conduction_band_eV": 0.43}], "formation_energy_with_fermi_level_at_valence_band_top_eV": {"+1": 1.49, "0": 2.02, "-1": 3.22}, "formation_energy_with_fermi_level_in_mid_gap_eV": 1.97, "growth_for_these_energies": {"favours_the_defect": "most", "chemical_potentials_from_elements_at_0_K_eV": {"F": -5.39, "Te": -1.49}, "in_equilibrium_with": ["elemental Tl", "solid Lu₂Te₃ from the Materials Project", "solid LuF₃ (structure by analogy)"]}, "unpaired_electrons": {"+1": 0, "0": 1}, "capture_of_a_carrier": {"charge_before": 0, "captures": "hole", "zero_phonon_line_eV": 0.53, "relaxation_energy_eV": 0.29, "mean_phonon_energy_meV": 12, "huang_rhys_factor": 24.3, "classical_barrier_to_nonradiative_capture_eV": 0.05, "emission_peak_if_radiative_eV": null, "emission_width_at_300_K_eV": null}}, "ground_state": {"method": "r²SCAN+rVV10", "program": "our DFT code", "energy_above_hull_meV_per_atom": 0, "magnetic_order": "none"}, "notes_on_the_results": {"notes": ["Aligned by the mean electrostatic potential, HSE06's valence-band top lies 0.07 eV below r²SCAN+rVV10's, and its conduction-band bottom 0.16 eV above r²SCAN+rVV10's, whose gap is 0.73 eV with the supercell's settings. These values leave out spin–orbit coupling, which narrows the ground state's gap by 0.14 eV. Unless it is said below, a deep level stays put while those edges move, so its depth changes by that edge's shift.", "No negative state was found to be stable in the gap (though the crossing (0/−1) lies only 0.24 eV inside the conduction band).", "At a charge of +1, it has 2 Lu at 2.21 Å, where Te had 3 Lu at 3.03 Å and 3 Tl at 3.43 Å (of which 3 Tl are now 3.85 to 4.43 Å away and 1 Lu is now 3.52 Å away), and lies 1.1 Å off the site. At a charge of 0, with one unpaired electron and 58% of the atoms' spin on three Tl, it has 2 Lu at 2.20 Å, where Te had 3 Lu at 3.03 Å and 3 Tl at 3.43 Å (of which 3 Tl are now 3.64 to 4.12 Å away and 1 Lu is now 3.50 Å away), and lies 1.2 Å off the site.", "At a charge of 0 the defect can capture a hole from the valence-band top, which frees 0.53 eV. The atoms then move, by 9.3 amu^½ Å in mass-weighted distance, and give 0.29 eV to phonons, so the emission peaks at 0.24 eV. Of that relaxation, 0.11 eV is the correction for the cell's size, mostly for the ions' polarisation beyond it. The motion and its forces are only those within the cell. By the forces that set off that motion, the phonons' mean energy is 12 meV, and so the Huang–Rhys factor is 24. That makes the band 0.14 eV wide at half its height in the cold, and 0.29 eV at 300 K. The two states' parabolas cross 0.05 eV up, which is the classical barrier to capture without light. Any error in HSE06's gap passes into these energies. Stiff modes rule the phonons' mean energy, so the Huang–Rhys factor is a lower bound. By these energies so much of what the capture frees goes to phonons that it would hardly give light, so its peak and width are only for information. In our tests in GaN, this method's emission peaks were 0.15 to 0.9 eV too low.", "At a charge of −1 the extra electrons spread widely from each of the search's usual starting structures that settled in PBEsol, whose conduction band lies too low. So four distorted starting structures were relaxed again at a k-point where that band lies 0.43 eV higher. None gave a settled structure with those electrons localised in the gap. A DX centre isn't ruled out.", "At a charge of −1, where it isn't stable, the last carriers may be the band's own, which only so small a cell holds near the defect. Only the nearest neighbours are listed, so longer bonds may be left out."], "on_the_method": {"known_error": "Twenty donors' levels were 0.15 eV from measured ones on average, but the seven deeper than 0.1 eV were 0.4 off and the worst 1.4; formation energies were 0.5 eV off for Schottky and Frenkel pairs, nearly all in halides, and a like calculation of neutral oxygen vacancies was 0.8 eV off."}}, "run_times": {"this_property": ["Our DFT code, r²SCAN single point, 2 runs (4 atoms): 6 s (81 k-points) and 7 s (338 k-points) on 4 vCPUs.", "Our DFT code, r²SCAN single point with band energies, 2 runs (4 atoms, 196 k-points): 7 s (bands at 14 k-points) and 10 s (bands at 99 k-points) on 4 vCPUs.", "Our DFT code, HSE06 single point with band energies (4 atoms, 108 k-points, bands at 3 k-points): 43 s on 16 vCPUs (Intel Xeon).", "Our DFT code, r²SCAN single point with band energies (4 atoms, 196 k-points, bands at 4 k-points): 11 s on 4 vCPUs (Intel Xeon).", "Our DFT code, r²SCAN DFPT Γ-point phonons, permittivity and Born charges with their ground state (4 atoms, 108 k-points, 256-point k-mesh for the density and further k-points of its own for the field's response): 3.2 min on 4 vCPUs (Intel Xeon).", "pydefect, finite-size charge corrections, 12 runs: 2 to 3 s each on 4 vCPUs (AMD EPYC), summing to 28 s.", "Its runs, timed or not, include those on the perfect crystal, and any on an element, but not those behind its hull of competing phases."]}}